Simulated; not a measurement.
{"formula": "Sc5HfPd6", "space_group": "Immm", "property": "plasma frequency and Fermi velocity", "method": {"name": "r²SCAN", "program": "The DFT code and BoltzTraP2 26.3.1", "known_error": "In our tests on 28 metals, its plasma frequencies missed the measured ones by 13% in the median and were mostly too high, most of all in the magnets Fe and FeSn, at 1.7 and 2.6 times the measured."}, "notes": ["BoltzTraP2 interpolated the bands from 8410 irreducible k-points. The sums over the Fermi surface are at 300 K, without spin–orbit coupling. The plasma frequency is Drude's, unscreened. All electrons are taken to have one mean free path λ, which isn't calculated. Correlations that make electrons heavier are left out."], "values": {"plasma_frequency_eV": 5.75, "rms_fermi_velocity_1e5_m_per_s": 5.93, "resistivity_times_mean_free_path_1e-16_ohm_m2": 9.28, "lowest_plasma_frequency_eV": 5.4, "highest_plasma_frequency_eV": 5.98, "resistivity_times_mean_free_path_along_best_axis_1e-16_ohm_m2": 8.6, "resistivity_times_mean_free_path_along_worst_axis_1e-16_ohm_m2": 10.5}, "structure": {"cell": {"a": 4.664, "b": 6.619, "c": 13.985}, "sites": [["Sc", "2a", 0, 0, 0], ["Sc", "4i", 0, 0, 0.3302], ["Sc", "4j", 0.5, 0, 0.1659], ["Hf", "2d", 0.5, 0, 0.5], ["Pd", "4h", 0, 0.2384, 0.5], ["Pd", "8l", 0, 0.255, 0.1625]], "relaxed_in": "r²SCAN", "starting_structure": "a calculated one from the Alexandria database"}, "ground_state": {"method": "r²SCAN", "program": "dft", "energy_above_hull_meV_per_atom": 12, "magnetic_order": "none"}, "notes_on_the_results": {"notes": ["The plasma frequency is 5.98 eV along a, 5.85 along b and 5.40 along c, with a root mean square of 5.75. On their own k-mesh, these sums have 0.65 states per eV and atom at the Fermi level.", "The resistivity times λ is 8.60 × 10⁻¹⁶ Ω m² along a, 8.97 along b and 10.5 along c, with a harmonic mean of 9.28."]}, "run_times": {"this_property": ["r²SCAN single point with band energies, 22 runs (12 atoms, 192 k-points): from 12 s (bands at 159 k-points) to 54 s (bands at 935 k-points) on 16 vCPUs (AMD EPYC), summing to 12 min.", "BoltzTraP2, band interpolation and Boltzmann transport, 5 runs (12 atoms, 9 bands): from 7 s (65 irreducible k-points) to 79 s (2,800 irreducible k-points) on 4 vCPUs (AMD EPYC), summing to 2.0 min.", "BoltzTraP2, band interpolation and Boltzmann transport (12 atoms, 9 bands, 8,410 irreducible k-points): 6.2 min on 32 vCPUs (AMD EPYC).", "Together these used 6.7 vCPU-hours."]}}